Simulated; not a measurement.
{"material": "amorphous SiO₂/largely crystalline HfO₂ with an oxide layer of 50% Ga and 50% Ti", "family": "dipole layers between amorphous silica and largely crystalline hafnia", "design": {"dopant": "Ga", "codopant": "Ti", "share": 50}, "added_cations_1e14_per_cm2": {"Ga": 3.63, "Ti": 3.63}, "method": "Learned potentials made this structure. NEP89 quenched the two films, and PET-MAD relaxed them, and then, with every mass set to 25 u, melted the middle of the stack at 5000 K, held it at 3200 K for 4.5 ps, cooled it to 1400 K in 9 ps and then to 100 K, and relaxed it. r²SCAN at 500 eV (PAW, Γ point, dipole correction) then relaxed it for up to 12 steps, towards 0.12 eV/Å. Atoms tagged 0 stayed where the potentials put them, and those tagged 2 moved as one body. The undoped stacks' and crystalline oxides' values were calculated beforehand in the DFT code, with the same PAW files. A threshold shift is the vacuum step of a blank, which is the same stack with a layer of HfO₂, less this stack's.", "check_against_measurements": "This method missed its check: for six elements, differences between mean shifts were 0.32 V off, where 0.25 was allowed and predicting no change gives 0.44. That supports a large change's direction, and not its size. The other quantities are unchecked. No measured shift was compared for Ga. Measured with Ti alone, in other stacks: about +0.25 V for 1 nm of its oxide (Maeng et al., Applied Physics Letters 96, 082905, 2010).", "limits": "There is no silicon channel, gate metal or fixed charge, and the layer was put at the interface by hand. The potentials have no explicit long-range electrostatics. PET-MAD's energies favour large dipoles more than r²SCAN's do, so it probably exaggerates differences between layers. The slab's free faces can set its gap. The melt's height is fixed by an assumed volume for each oxide, which the added thickness mostly repeats.", "note": "This is one small glass. Its step scatters from glass to glass by 0.6 to 1.2 V, depending on the layer, so only the mean of many is a prediction. A state's shares are as the DFT code divides it among the atoms, and another division would give other shares.", "zero_of_the_shifts": "The blank only adds HfO₂ to HfO₂, which should shift nothing, yet its vacuum step lies 0.26 ± 0.05 V from that of the stack with no layer, for an unknown cause. So the zero of these shifts is unsure by about that much, and those from the blank were mostly more negative than the measured ones.", "threshold_shift_of_all_cells_V": {"mean": 0.102, "standard_error": 0.063, "cells": 127, "mean_from_the_stack_with_no_layer": 0.364}, "r2SCAN": {"vacuum_step_hafnia_less_silica_eV": -1.202, "slab_gap_eV": 3.265, "highest_filled_state_shares": {"Si": 0.0, "O": 0.95, "Hf": 0.05, "Ti": 0.0, "Ga": 0.0}, "lowest_empty_state_shares": {"Si": 0.0, "O": 0.19, "Hf": 0.05, "Ti": 0.76, "Ga": 0.0}, "threshold_shift_V": -0.325, "largest_force_left_eV_per_angstrom": 0.09, "dopants": {"Ga": {"effective_coordination_number": 4.11, "oxygen_bond_angstrom": 1.862, "share_of_its_oxygens_on_Si": 0.33, "share_of_its_oxygens_on_Hf": 0.73}, "Ti": {"effective_coordination_number": 4.29, "oxygen_bond_angstrom": 1.865, "share_of_its_oxygens_on_Si": 0.29, "share_of_its_oxygens_on_Hf": 0.53}}, "Si_O_Si_bridges": 43, "oxygens_on_one_Si": 10, "O_O_bonds": 0}, "structure_from_the_learned_potentials": {"cell_angstrom": [10.5, 10.5, 29.0], "elements": "Si Si O O Si O Si O Si Si O O O O O O Si O O Si O O Si O O O O O Si O O O O Si O O Si Si O O Si O Si Si O O Si Si O O O O O O Si O O O O O O O Si O O Si O Si Si O O Si O O O Hf Hf O Hf Hf O Hf Hf O O O O O O Hf O O O O O O O O O Hf Hf O O O Hf Hf O O O Hf O O O O Hf O Hf O O Hf Hf O Hf Hf Hf Hf O O O O O Hf O Hf O O O O O Hf O O O Hf Ti Ti O O O O Ga Ga O O O O O Ti O O Ti Ga O O O Ga", "tags": "1010111100011110001000011011000000011001111000111010100111000110000100011122122211121221221112212221211211121222212111221211212111222211212111221111111111111111111111", "positions_angstrom": [[0.192, 5.022, 11.136], [3.743, 7.962, 6.247], [7.958, 9.415, 14.371], [6.683, 7.696, 8.142], [0.914, 9.169, 14.067], [1.372, 7.984, 9.496], [6.011, 8.338, 11.188], [2.693, 5.606, 9.217], [7.82, 4.75, 7.3], [2.595, 2.684, 7.576], [5.491, 1.182, 6.413], [3.846, 0.572, 13.269], [3.419, 3.57, 13.114], [1.764, 4.89, 11.494], [6.174, 9.536, 10.088], [7.615, 5.301, 8.818], [2.109, 6.927, 8.556], [10.08, 1.79, 8.413], [6.067, 6.86, 10.513], [6.416, 6.373, 9.026], [4.412, 10.348, 8.375], [3.906, 3.559, 7.896], [4.159, 0.345, 6.839], [9.816, 9.01, 10.604], [8.294, 8.016, 16.984], [9.396, 4.462, 7.136], [2.469, 8.781, 14.212], [4.684, 1.025, 10.819], [6.806, 7.455, 6.53], [1.114, 6.364, 7.424], [6.284, 1.548, 8.91], [2.072, 2.208, 9.012], [2.573, 7.153, 5.395], [4.028, 4.717, 9.016], [5.128, 5.672, 8.364], [10.475, 3.625, 10.28], [10.254, 7.838, 9.598], [6.64, 1.864, 7.344], [7.368, 5.939, 6.274], [3.844, 6.042, 12.441], [7.675, 9.75, 12.87], [10.071, 5.229, 12.639], [10.194, 10.306, 11.492], [9.496, 8.738, 6.602], [3.752, 9.564, 5.947], [1.523, 3.654, 6.903], [5.104, 1.034, 12.359], [0.532, 2.22, 9.638], [4.195, 4.172, 10.555], [0.493, 5.216, 5.207], [8.788, 0.217, 12.184], [6.892, 3.44, 7.067], [8.57, 0.092, 16.766], [9.544, 8.254, 8.163], [1.056, 6.641, 5.832], [10.138, 6.3, 10.213], [0.389, 1.041, 10.736], [5.71, 2.443, 12.867], [3.296, 7.754, 7.811], [2.926, 1.389, 6.686], [8.011, 1.134, 6.947], [6.25, 0.011, 12.836], [3.299, 4.655, 11.854], [10.473, 7.84, 5.65], [5.292, 7.533, 5.914], [9.605, 1.288, 6.919], [10.063, 10.273, 6.537], [5.402, 0.34, 9.543], [0.107, 3.94, 6.199], [7.954, 8.522, 6.06], [10.096, 2.412, 5.81], [4.783, 3.199, 13.926], [3.48, 6.12, 19.104], [6.155, 6.329, 16.696], [2.014, 4.101, 21.976], [8.734, 0.6, 23.358], [5.334, 4.508, 16.475], [4.733, 7.606, 21.783], [3.487, 0.602, 23.368], [6.148, 2.352, 22.257], [0.593, 0.217, 18.02], [9.966, 0.461, 19.735], [2.279, 6.005, 17.184], [9.985, 4.104, 21.772], [0.484, 2.291, 20.039], [9.984, 0.603, 21.776], [4.783, 2.356, 23.734], [3.241, 7.985, 17.146], [4.733, 0.606, 21.78], [0.901, 5.852, 22.258], [0.98, 7.579, 18.03], [4.808, 9.859, 15.532], [8.182, 3.798, 19.722], [9.982, 7.604, 21.773], [2.014, 7.604, 21.978], [3.454, 4.097, 17.472], [10.032, 2.355, 23.732], [7.592, 9.353, 23.782], [7.591, 5.848, 23.787], [10.291, 1.275, 16.573], [6.148, 9.352, 22.26], [5.743, 8.446, 17.969], [5.669, 3.825, 18.338], [2.341, 2.353, 23.793], [10.102, 7.451, 19.489], [7.385, 2.66, 18.447], [5.788, 5.927, 20.169], [2.342, 9.353, 23.792], [6.015, 9.521, 20.108], [3.486, 7.603, 23.369], [7.263, 0.602, 21.966], [4.733, 4.11, 21.782], [2.013, 0.603, 21.979], [3.339, 2.515, 19.587], [0.901, 2.352, 22.261], [5.929, 2.225, 20.169], [2.143, 9.317, 18.302], [7.414, 4.113, 16.757], [10.033, 9.349, 23.732], [8.737, 7.599, 23.359], [10.074, 4.123, 19.542], [7.59, 2.35, 23.781], [4.646, 0.751, 19.626], [4.811, 7.67, 19.642], [0.9, 9.352, 22.261], [7.382, 9.663, 18.254], [7.264, 4.102, 21.967], [8.109, 0.888, 19.255], [1.092, 5.711, 15.547], [3.777, 5.803, 15.774], [7.26, 7.6, 21.974], [3.486, 4.102, 23.368], [10.032, 5.85, 23.729], [8.736, 4.1, 23.357], [0.534, 5.824, 20.234], [0.791, 9.296, 20.081], [4.783, 5.853, 23.744], [3.48, 9.301, 19.734], [2.34, 5.853, 23.788], [4.413, 4.36, 19.711], [1.157, 4.364, 18.176], [9.117, 5.936, 18.453], [4.785, 9.355, 23.738], [6.146, 5.85, 22.265], [10.316, 6.017, 14.334], [4.17, 9.29, 13.724], [5.925, 0.89, 17.853], [1.533, 2.223, 16.451], [0.243, 10.088, 15.271], [4.72, 2.516, 15.458], [4.977, 8.025, 16.337], [9.058, 9.065, 15.691], [9.462, 2.597, 17.762], [7.379, 8.377, 12.062], [4.654, 8.604, 12.052], [8.827, 9.036, 19.484], [0.739, 9.877, 12.646], [2.212, 2.862, 18.007], [5.549, 4.586, 14.341], [8.82, 5.888, 15.281], [8.011, 5.964, 16.896], [4.62, 0.878, 16.463], [10.411, 7.884, 14.252], [3.316, 0.605, 17.805], [5.17, 7.753, 14.502], [4.479, 6.146, 14.076]]}, "structure_after_r2SCAN": {"cell_angstrom": [10.5, 10.5, 29.0], "elements": "Si Si O O Si O Si O Si Si O O O O O O Si O O Si O O Si O O O O O Si O O O O Si O O Si Si O O Si O Si Si O O Si Si O O O O O O Si O O O O O O O Si O O Si O Si Si O O Si O O O Hf Hf O Hf Hf O Hf Hf O O O O O O Hf O O O O O O O O O Hf Hf O O O Hf Hf O O O Hf O O O O Hf O Hf O O Hf Hf O Hf Hf Hf Hf O O O O O Hf O Hf O O O O O Hf O O O Hf Ti Ti O O O O Ga Ga O O O O O Ti O O Ti Ga O O O Ga", "tags": "1010111100011110001000011011000000011001111000111010100111000110000100011122122211121221221112212221211211121222212111221211212111222211212111221111111111111111111111", "positions_angstrom": [[0.212, 5.041, 11.138], [3.743, 7.962, 6.247], [8.017, 9.097, 14.376], [6.683, 7.696, 8.142], [1.069, 9.181, 13.96], [1.392, 8.001, 9.486], [6.062, 8.376, 11.154], [2.687, 5.6, 9.21], [7.82, 4.75, 7.3], [2.595, 2.684, 7.576], [5.491, 1.182, 6.413], [4.035, 0.696, 13.325], [3.54, 3.644, 13.1], [1.788, 4.91, 11.512], [6.233, 9.543, 10.032], [7.615, 5.301, 8.818], [2.109, 6.927, 8.556], [10.08, 1.79, 8.413], [6.069, 6.883, 10.508], [6.416, 6.373, 9.026], [4.412, 10.348, 8.375], [3.906, 3.559, 7.896], [4.159, 0.345, 6.839], [9.901, 9.092, 10.602], [8.533, 8.212, 17.159], [9.396, 4.462, 7.136], [2.624, 8.91, 14.29], [4.788, 1.012, 10.861], [6.806, 7.455, 6.53], [1.114, 6.364, 7.424], [6.284, 1.548, 8.91], [2.072, 2.208, 9.012], [2.573, 7.153, 5.395], [4.028, 4.717, 9.016], [5.128, 5.672, 8.364], [10.505, 3.69, 10.214], [10.274, 7.881, 9.61], [6.64, 1.864, 7.344], [7.368, 5.939, 6.274], [3.849, 6.135, 12.395], [7.785, 9.671, 12.929], [10.08, 5.132, 12.641], [10.318, 10.344, 11.534], [9.496, 8.738, 6.602], [3.752, 9.564, 5.947], [1.523, 3.654, 6.903], [5.286, 1.092, 12.379], [0.532, 2.259, 9.626], [4.221, 4.203, 10.554], [0.493, 5.216, 5.207], [8.974, 0.14, 12.394], [6.892, 3.44, 7.067], [8.619, 0.322, 16.652], [9.544, 8.254, 8.163], [1.056, 6.641, 5.832], [10.157, 6.357, 10.262], [0.358, 1.142, 10.771], [5.868, 2.539, 12.8], [3.296, 7.754, 7.811], [2.926, 1.389, 6.686], [8.011, 1.134, 6.947], [6.437, 0.078, 12.892], [3.335, 4.716, 11.849], [10.473, 7.84, 5.65], [5.292, 7.533, 5.914], [9.605, 1.288, 6.919], [10.063, 10.273, 6.537], [5.418, 0.336, 9.538], [0.107, 3.94, 6.199], [7.954, 8.522, 6.06], [10.096, 2.412, 5.81], [4.943, 3.313, 13.854], [3.631, 6.235, 19.037], [6.324, 6.513, 16.618], [2.178, 4.33, 21.885], [8.898, 0.829, 23.267], [5.49, 4.696, 16.366], [4.896, 7.835, 21.692], [3.651, 0.831, 23.277], [6.312, 2.581, 22.166], [0.692, 0.363, 17.881], [10.137, 0.678, 19.645], [2.42, 6.172, 17.122], [10.148, 4.333, 21.681], [0.653, 2.504, 19.937], [10.147, 0.832, 21.685], [4.947, 2.585, 23.643], [3.463, 8.131, 17.187], [4.897, 0.835, 21.689], [1.064, 6.081, 22.167], [1.129, 7.774, 17.922], [4.998, 9.979, 15.518], [8.364, 3.943, 19.624], [10.146, 7.832, 21.682], [2.177, 7.833, 21.887], [3.601, 4.24, 17.333], [10.195, 2.584, 23.641], [7.755, 9.582, 23.691], [7.754, 6.077, 23.696], [10.415, 1.429, 16.427], [6.312, 9.581, 22.169], [5.93, 8.606, 17.934], [5.838, 4.002, 18.203], [2.504, 2.582, 23.702], [10.212, 7.666, 19.343], [7.561, 2.842, 18.334], [5.951, 6.14, 20.069], [2.505, 9.582, 23.701], [6.175, 9.76, 20.03], [3.649, 7.832, 23.279], [7.426, 0.831, 21.875], [4.897, 4.339, 21.691], [2.177, 0.832, 21.889], [3.493, 2.706, 19.486], [1.064, 2.581, 22.17], [6.055, 2.476, 20.078], [2.286, 9.516, 18.229], [7.608, 4.328, 16.649], [10.196, 9.578, 23.641], [8.9, 7.828, 23.268], [10.248, 4.352, 19.477], [7.753, 2.579, 23.69], [4.781, 0.959, 19.551], [4.906, 7.837, 19.534], [1.063, 9.581, 22.17], [7.523, 9.858, 18.295], [7.427, 4.331, 21.876], [8.276, 1.107, 19.187], [1.221, 5.829, 15.497], [3.93, 5.996, 15.71], [7.423, 7.829, 21.883], [3.649, 4.331, 23.278], [10.196, 6.079, 23.638], [8.9, 4.329, 23.266], [0.68, 6.079, 20.134], [0.973, 9.518, 19.974], [4.946, 6.082, 23.653], [3.639, 9.521, 19.657], [2.504, 6.082, 23.698], [4.625, 4.507, 19.63], [1.322, 4.543, 18.096], [9.296, 6.062, 18.385], [4.948, 9.584, 23.647], [6.31, 6.079, 22.174], [10.468, 6.084, 14.235], [4.302, 9.402, 13.738], [6.063, 1.076, 17.806], [1.65, 2.367, 16.342], [0.285, 9.983, 15.192], [4.932, 2.66, 15.395], [5.166, 8.162, 16.299], [9.085, 9.247, 15.761], [9.612, 2.74, 17.601], [7.448, 8.403, 11.99], [4.741, 8.712, 12.044], [8.992, 9.291, 19.531], [1.0, 10.012, 12.585], [2.367, 3.033, 17.89], [5.672, 4.735, 14.229], [8.987, 6.236, 15.24], [8.179, 6.132, 16.841], [4.788, 1.032, 16.397], [10.758, 7.802, 13.745], [3.444, 0.796, 17.709], [5.307, 7.876, 14.445], [4.58, 6.294, 13.987]]}, "run_times": ["melt and quench of 2 cells with the learned potential PET-MAD, 64 runs (166 atoms): 3,446 to 5,649 s each on 4 vCPUs (AMD EPYC).", "r²SCAN relaxation, 128 runs (166 atoms): 92 to 744 s each on 16 vCPUs (AMD EPYC, Intel Xeon).", "HSE06 single point, 4 runs (166 atoms): 446 to 1,304 s each on 16 vCPUs (AMD EPYC, Intel Xeon)."]}